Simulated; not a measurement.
{"formula": "HfZrMnIr", "space_group": "F-43m", "property": "orbital make-up of the electronic states", "method": {"name": "r²SCAN, with Löwdin's projections of the states", "program": "our DFT code", "known_error": "In our tests on 61 crystals, our DFT code and VASP agreed within 0.05 eV on a centre and 1 point on a share nine times in ten, but another choice of orbitals often changes a share by 10 to 60% of itself, and typically moves a centre by 0.1 eV, or by 0.3 for an early metal's d and 0.7 for a metal's p."}, "notes": ["Our DFT code projects the states on free atoms' orbitals, made orthogonal by Löwdin's method, and our own script averages over energy, so counts and shares are approximate.", "A shell's centre is the mean energy of the middle 80% of its filled states, over all its element's atoms, and its marks are the means around their 10% and 90% points. Its count includes its share of the bonds, so a formally empty shell has one too.", "Energies are from the Fermi level, and states are counted down to −12 eV, or −17 for Hf 5d and Zr 4d. A shell may have gaps between its marks, so its centre is a mean and needn't be a level. Weight in a distant band can pull a mark far out, and the centre too.", "Densities of states are of both spins, and are converged to about 5%, except beside narrow peaks and in dips. Those at the Fermi level are averaged over about 0.1 eV, so beside a steep edge they take in its tail.", "The rest of the states lies in shells that aren't named, such as most elements' outer s, or in no orbital, as between the atoms. Most metals' empty p shells aren't projected on, so their neighbours' counts and shares take in part of that weight.", "These states are calculated without spin–orbit coupling, which would split Hf 5d and Ir 5d."], "values": {"filled_shells": {"Hf 5d": {"electrons_per_atom": 3.0, "centre_eV": -2.99, "lower_mark_eV": -5.0, "upper_mark_eV": -1.2}, "Zr 4d": {"electrons_per_atom": 3.1, "centre_eV": -3.0, "lower_mark_eV": -5.1, "upper_mark_eV": -1.2}, "Mn 3d": {"electrons_per_atom": 6.0, "centre_eV": -1.45, "lower_mark_eV": -3.0, "upper_mark_eV": -1.0}, "Ir 5d": {"electrons_per_atom": 7.9, "centre_eV": -4.0, "lower_mark_eV": -4.9, "upper_mark_eV": -2.4}}, "states_at_the_fermi_level_per_eV_per_atom": 0.19, "mean_states_per_eV_per_atom_in_ranges_from_the_fermi_level": {"−1.5 to 0 eV": 0.98, "−0.3 to 0 eV": 0.12, "0 to 0.3 eV": 0.32, "0 to 1.5 eV": 1.05}, "shares_at_the_fermi_level_percent": {"Mn 3d": 25, "Zr 4d": 21, "Hf 5d": 19, "Ir 5d": 9, "the rest": 26}, "states_at_the_fermi_level_per_eV_per_atom_of_its_element": {"Hf 5d": 0.15, "Zr 4d": 0.16, "Mn 3d": 0.19, "Ir 5d": 0.067}}, "structure": {"cell": {"a": 6.443}, "sites": [["Hf", "4a", 0, 0, 0], ["Zr", "4b", 0.5, 0.5, 0.5], ["Mn", "4c", 0.25, 0.25, 0.25], ["Ir", "4d", 0.75, 0.75, 0.75]], "relaxed_in": "r²SCAN", "starting_structure": "a calculated one from the Alexandria database"}, "ground_state": {"method": "r²SCAN", "program": "our DFT code", "energy_above_hull_meV_per_atom": 94, "magnetic_order": "none"}, "notes_on_the_results": {"notes": ["Within 1.5 eV of the Fermi level the density of states, per eV and atom and averaged over about 0.1 eV, is highest (2.58) at the lower end of that range. Within 1.5 eV of the Fermi level it is lowest (0.11) at −0.15 eV."]}, "run_times": {"this_property": ["Our DFT code, r²SCAN single point with density of states (4 atoms, 10×10×10 k-mesh, 18×18×18 k-mesh for the density of states): 22 s on 4 vCPUs (AMD EPYC)."]}}